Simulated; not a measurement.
{"formula": "CaRh2In9", "space_group": "P6/mmm", "property": "electric field gradients and quadrupole couplings", "method": {"name": "r²SCAN", "program": "dft", "known_error": "In our tests on 74 crystals, 83 quadrupole couplings of various elements lay typically 10% from the measured ones, and within 25% four times in five, though small ones can be far off."}, "notes": ["The gradients are for atoms at rest. Vzz is the tensor's principal value of largest size. A coupling is the size of eQVzz/h, for the isotope's tabulated quadrupole moment Q (Stone, IAEA, INDC(NDS)-0833, 2021). A site's number counts its element's sites in the structure's order.", "Spin–orbit coupling is left out, which can move the gradients at and beside In. In our tests it moved some heavy elements' by next to nothing, and Bi's in Bi₂Se₃ by over half."], "caution": "Some of these results are doubtful; see the notes after them.", "structure": {"cell": {"a": 8.914, "c": 4.155}, "sites": [["Ca", "1a", 0, 0, 0], ["Rh", "2c", "1/3", "2/3", 0], ["In", "3f", 0.5, 0, 0], ["In", "6m", 0.203, 0.406, 0.5]], "relaxed_in": "r²SCAN", "starting_structure": "a guess, made by putting other elements into a structure that learned potentials had estimated from like compounds, and scaling its cell"}, "values": {"sites": {"Ca": {"Vzz_1e21_V_per_m2": -0.33, "asymmetry": 0.0, "isotope": "43Ca", "quadrupole_coupling_size_MHz": 0.33, "highest_NQR_line_MHz": 0.071}, "Rh": {"Vzz_1e21_V_per_m2": null}, "In1": {"Vzz_1e21_V_per_m2": -28.3, "asymmetry": 0.33, "Vzz_axis": "at right angles to c (towards a neighbouring Rh)", "isotope": "115In", "quadrupole_coupling_size_MHz": 528, "highest_NQR_line_MHz": 87.2}, "In2": {"Vzz_1e21_V_per_m2": 2.49, "asymmetry": 0.03, "Vzz_axis": "at right angles to c", "isotope": "115In", "quadrupole_coupling_size_MHz": 46.5, "highest_NQR_line_MHz": 7.75}}}, "ground_state": {"method": "r²SCAN", "program": "dft", "energy_above_hull_meV_per_atom": 54, "magnetic_order": "none"}, "notes_on_the_results": {"notes": ["In 10²¹ V/m², Vzz comes out as −0.22 (asymmetry 0.00) at Rh. That isn't given as a value, since it changes much with the k-points.", "At In2, a coarser mesh of k-points changes the gradient by 7%.", "By Löwdin's projections, In1's p orbital along the axis of Vzz holds 0.82 electrons, and the two across it 0.58 each on average; In2's p orbital along the axis of Vzz holds 0.66 electrons, and the two across it 0.71 each on average. These counts move charge from anions to cations, so they compare only between sites with like neighbours, and to about 0.03 electron. In our tests such counts followed large changes of a gradient, but not always those of about 10%.", "At Ca, a coarser mesh of k-points may change the gradient by up to a quarter, or by 0.04 × 10²¹ V/m² where it is small."]}, "run_times": {"this_property": ["r²SCAN single point with electric field gradients (12 atoms, 735 k-points): 9 s on 16 vCPUs (AMD EPYC).", "r²SCAN single point with electric field gradients (12 atoms, 432 k-points): 31 s on 4 vCPUs (Intel Xeon).", "r²SCAN single point (12 atoms, 432 k-points): 46 s on 4 vCPUs (Intel Xeon).", "Together these used 7.5 vCPU-minutes."]}}